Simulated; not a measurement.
{"material": "amorphous Ga₀.₈Al₀.₂O₁.₅ on GaN", "family": "amorphous insulators on GaN and silicon carbide", "design": {"channel": "GaN", "host": "Ga", "guest": "Al", "share": 0.2, "nitrogen": 0}, "what": "one cell of amorphous Ga₀.₈Al₀.₂O₁.₅", "formula": "Al10Ga40O75", "method": "Quenched from the melt with the learned potential PET-MAD, which also gave the vibrations, and relaxed with its cell in r²SCAN (our DFT code). The gap with vibrations is from one snapshot, so its difference from the gap at rest is noisy. A gap is at Γ. It passes over one filled level for every 20 anions, and up to as many empty ones that are spread over fewer than ten atoms. The optical permittivity is from r²SCAN in VASP.", "check_against_measurements": {"summary": "Barriers for holes were compared with 18 photoemission values from three groups, mostly of simple oxides on GaN. A change of insulator within one group's values was 0.63 eV off, against 1.03 eV for predicting no change, but among the metal oxides alone it was hardly better than predicting no change. Barriers for electrons failed the same check (1.6 eV off, no better than no change), and oxynitrides, the interface's own dipole and the other properties are unchecked.", "properties": {"barrier for holes": {"bar": "missed, with an error in a change of 0.63 eV, where 0.5 was allowed and predicting no change gives 1.03", "least_change_taken_as_resolved": "0.65 eV"}}, "failed": {"barrier for electrons": "an error in a change of 1.63 eV, against a bar of 0.50 and 1.60 for predicting no change"}}, "known_limit": "Against 12 measured cases on GaN and SiC, ten of this method's conduction edges were within about 0.8 eV, as often high as low. MgO's was about 3 eV too low, and that of an oxide of Al and Ti 1.5 eV too high. So a change in the barrier for electrons between insulators was no better than predicting none.", "caveats": ["By our own rule, a cell is partly crystallised if its cations' strongest Bragg peak is over half a perfect crystal's. Glassy ones have 0.15 to 0.4 of it, and some lie between.", "The hybrid's gaps of these glasses can miss those of real films by about 2 eV either way. Silica's is 9.9 eV against a measured 8.9 (Afanas'ev and Stesmans, 2000), and MgO's barriers on GaN are 2.3 eV for holes and 0.1 for electrons, against a measured 1.2 and 2.8 (Supardan and colleagues, 2019)."], "quench_ps": 15.0, "partly_crystallised": false, "density_g_cm3": 4.46, "optical_permittivity_zz": 3.196, "gap_ev": {"r2scan": 2.759, "hse06": 3.918, "dielectric_dependent_pbe0": 5.295, "dielectric_dependent_pbe0_with_vibrations": 4.993}, "cations": {"Al": {"anions_around": 4.2, "median_bond_angstrom": 1.77}, "Ga": {"anions_around": 4.3, "median_bond_angstrom": 1.876}}, "largest_force_left_ev_angstrom": 0.034, "structure_from_learned_potential": {"lattice_angstrom": [[11.662, 0.0, 0.0], [0.0, 11.662, 0.0], [0.0, 0.0, 11.662]], "sites_fractional": [["O", 0.4729, 0.7885, 0.2818], ["O", 0.983, 0.4332, 0.9378], ["O", 0.1999, 0.5075, 0.2905], ["O", 0.3656, 0.309, 0.6141], ["Ga", 0.0849, 0.3424, 0.8474], ["Ga", 0.044, 0.1428, 0.0162], ["Al", 0.2084, 0.5867, 0.416], ["Ga", 0.0034, 0.5922, 0.9668], ["O", 0.197, 0.8109, 0.9764], ["O", 0.1267, 0.1073, 0.5363], ["Ga", 0.5922, 0.8358, 0.192], ["Ga", 0.8319, 0.4645, 0.2656], ["Ga", 0.8788, 0.3598, 0.032], ["O", 0.4692, 0.9396, 0.4506], ["O", 0.1603, 0.4525, 0.7598], ["O", 0.6441, 0.1225, 0.0038], ["O", 0.5064, 0.0695, 0.2177], ["Al", 0.6607, 0.5995, 0.829], ["Ga", 0.2236, 0.5381, 0.1158], ["Al", 0.3723, 0.1807, 0.6943], ["O", 0.3998, 0.3218, 0.9215], ["Ga", 0.8628, 0.2055, 0.6754], ["Ga", 0.4114, 0.4744, 0.8842], ["Al", 0.7848, 0.1317, 0.3997], ["O", 0.2735, 0.9637, 0.1592], ["Ga", 0.4081, 0.0124, 0.0974], ["Ga", 0.4199, 0.7895, 0.4388], ["Ga", 0.5384, 0.076, 0.8835], ["O", 0.3555, 0.0628, 0.6023], ["O", 0.945, 0.8995, 0.9085], ["O", 0.8279, 0.0016, 0.4638], ["O", 0.2916, 0.3986, 0.1378], ["O", 0.0136, 0.9047, 0.4968], ["Ga", 0.4584, 0.3085, 0.4785], ["O", 0.3918, 0.5282, 0.7384], ["Ga", 0.0997, 0.1058, 0.7015], ["O", 0.3094, 0.0811, 0.3503], ["O", 0.9718, 0.582, 0.6315], ["Ga", 0.6382, 0.4087, 0.0205], ["Ga", 0.5845, 0.8113, 0.9444], ["O", 0.7342, 0.5121, 0.5751], ["O", 0.6276, 0.6315, 0.4088], ["O", 0.0195, 0.6744, 0.8318], ["Ga", 0.2639, 0.1533, 0.9302], ["Ga", 0.4927, 0.9761, 0.6111], ["Ga", 0.8464, 0.4995, 0.6909], ["Ga", 0.1086, 0.8217, 0.4055], ["O", 0.5275, 0.4519, 0.4932], ["Ga", 0.6231, 0.1657, 0.162], ["O", 0.3943, 0.0548, 0.9425], ["O", 0.013, 0.2218, 0.7767], ["O", 0.8824, 0.6863, 0.0025], ["O", 0.7713, 0.1229, 0.7875], ["O", 0.2428, 0.1753, 0.7714], ["O", 0.8798, 0.3565, 0.6414], ["O", 0.9452, 0.0776, 0.6374], ["O", 0.3124, 0.6856, 0.3703], ["O", 0.7451, 0.3222, 0.9435], ["Ga", 0.2539, 0.0354, 0.4876], ["O", 0.5547, 0.3112, 0.1177], ["Ga", 0.2185, 0.1144, 0.2203], ["Ga", 0.3992, 0.3063, 0.0787], ["Ga", 0.1072, 0.6041, 0.7148], ["O", 0.5675, 0.5107, 0.923], ["O", 0.7627, 0.4795, 0.0956], ["O", 0.7643, 0.2265, 0.5174], ["O", 0.8204, 0.6259, 0.2489], ["Al", 0.4006, 0.6631, 0.2467], ["O", 0.1474, 0.2633, 0.9721], ["O", 0.5877, 0.6269, 0.7029], ["O", 0.5051, 0.1386, 0.7469], ["O", 0.4523, 0.7328, 0.8804], ["O", 0.2321, 0.7038, 0.7111], ["O", 0.3062, 0.6967, 0.1313], ["Ga", 0.8602, 0.8711, 0.5476], ["O", 0.907, 0.4665, 0.4116], ["O", 0.7341, 0.1563, 0.2629], ["O", 0.2152, 0.5132, 0.5423], ["Ga", 0.7278, 0.9684, 0.74], ["Al", 0.7676, 0.1733, 0.9295], ["O", 0.8443, 0.7304, 0.474], ["O", 0.483, 0.543, 0.2258], ["Al", 0.5923, 0.583, 0.5541], ["O", 0.8355, 0.8544, 0.7045], ["O", 0.1421, 0.0421, 0.9506], ["O", 0.1626, 0.2582, 0.2952], ["O", 0.4043, 0.8567, 0.6856], ["Ga", 0.2888, 0.4426, 0.6543], ["Ga", 0.7838, 0.3817, 0.4935], ["Al", 0.2606, 0.3708, 0.2854], ["O", 0.8979, 0.1917, 0.0057], ["Ga", 0.0083, 0.237, 0.2647], ["Al", 0.4633, 0.0686, 0.3654], ["Ga", 0.4356, 0.6934, 0.7084], ["Ga", 0.9453, 0.6049, 0.4778], ["O", 0.6215, 0.9442, 0.8583], ["O", 0.0884, 0.6008, 0.0928], ["O", 0.7035, 0.4034, 0.3389], ["Ga", 0.2464, 0.8526, 0.6615], ["Ga", 0.5701, 0.4911, 0.3412], ["O", 0.4622, 0.6835, 0.5474], ["O", 0.6435, 0.96, 0.6124], ["Ga", 0.3193, 0.711, 0.9599], ["O", 0.635, 0.7219, 0.0837], ["O", 0.2417, 0.872, 0.4965], ["O", 0.5151, 0.8973, 0.0662], ["O", 0.2979, 0.5552, 0.9625], ["O", 0.7931, 0.5358, 0.8263], ["Al", 0.9813, 0.0568, 0.4907], ["Ga", 0.0964, 0.9029, 0.8866], ["O", 0.3895, 0.3385, 0.344], ["O", 0.9418, 0.1623, 0.3833], ["O", 0.7066, 0.738, 0.8706], ["Ga", 0.7424, 0.7223, 0.3532], ["O", 0.1445, 0.9467, 0.7377], ["O", 0.5221, 0.1693, 0.456], ["Ga", 0.8716, 0.7705, 0.8563], ["Ga", 0.1971, 0.8262, 0.1408], ["Ga", 0.7706, 0.6467, 0.0989], ["O", 0.3218, 0.1698, 0.1057], ["O", 0.0633, 0.1155, 0.1704], ["O", 0.7135, 0.8552, 0.2818], ["O", 0.0828, 0.6691, 0.4349], ["O", 0.9255, 0.3532, 0.1893], ["O", 0.0991, 0.8415, 0.255]]}, "structure_after_r2scan": {"lattice_angstrom": [[11.625, -0.008, -0.049], [-0.008, 11.584, 0.216], [-0.049, 0.216, 11.78]], "sites_fractional": [["O", 0.4751, 0.7908, 0.2792], ["O", 0.983, 0.4332, 0.9371], ["O", 0.2004, 0.5098, 0.2855], ["O", 0.369, 0.3093, 0.6136], ["Ga", 0.0813, 0.3431, 0.8459], ["Ga", 0.0462, 0.1423, 0.0178], ["Al", 0.2085, 0.5849, 0.4103], ["Ga", 0.0024, 0.5917, 0.9678], ["O", 0.1953, 0.8128, 0.9789], ["O", 0.1288, 0.1088, 0.5383], ["Ga", 0.5941, 0.8378, 0.1879], ["Ga", 0.8353, 0.4628, 0.2674], ["Ga", 0.8778, 0.3602, 0.0334], ["O", 0.4714, 0.9373, 0.4496], ["O", 0.1577, 0.4527, 0.7549], ["O", 0.6478, 0.1197, 0.0072], ["O", 0.5094, 0.0644, 0.2184], ["Al", 0.6582, 0.6006, 0.8279], ["Ga", 0.2232, 0.5381, 0.117], ["Al", 0.3773, 0.1807, 0.6962], ["O", 0.3909, 0.3225, 0.9255], ["Ga", 0.8644, 0.2041, 0.677], ["Ga", 0.4051, 0.4761, 0.8851], ["Al", 0.785, 0.1345, 0.4023], ["O", 0.2729, 0.9603, 0.1651], ["Ga", 0.4059, 0.012, 0.0998], ["Ga", 0.4209, 0.7882, 0.4327], ["Ga", 0.5389, 0.0786, 0.8884], ["O", 0.3623, 0.0641, 0.6046], ["O", 0.9421, 0.9004, 0.9042], ["O", 0.8263, 0.002, 0.4683], ["O", 0.2901, 0.3966, 0.1404], ["O", 0.0141, 0.9033, 0.4993], ["Ga", 0.4598, 0.3074, 0.4797], ["O", 0.386, 0.5282, 0.7377], ["Ga", 0.1023, 0.1075, 0.7022], ["O", 0.3127, 0.0813, 0.3515], ["O", 0.9692, 0.5829, 0.6335], ["Ga", 0.6374, 0.4079, 0.0194], ["Ga", 0.5809, 0.8103, 0.9445], ["O", 0.7346, 0.5146, 0.5735], ["O", 0.6281, 0.6345, 0.4069], ["O", 0.0189, 0.6773, 0.8333], ["Ga", 0.2654, 0.1578, 0.9267], ["Ga", 0.491, 0.9661, 0.6066], ["Ga", 0.8418, 0.5, 0.6922], ["Ga", 0.1084, 0.8241, 0.4061], ["O", 0.5311, 0.4507, 0.4934], ["Ga", 0.6255, 0.1623, 0.1616], ["O", 0.3931, 0.0575, 0.945], ["O", 0.0143, 0.2209, 0.7763], ["O", 0.8796, 0.6833, 0.9999], ["O", 0.7739, 0.1225, 0.7912], ["O", 0.2449, 0.1749, 0.7682], ["O", 0.8766, 0.3576, 0.6458], ["O", 0.9474, 0.0772, 0.6395], ["O", 0.3116, 0.6879, 0.3664], ["O", 0.7442, 0.3229, 0.9446], ["Ga", 0.2574, 0.0412, 0.4903], ["O", 0.5544, 0.3083, 0.1161], ["Ga", 0.2204, 0.1133, 0.2219], ["Ga", 0.3972, 0.3063, 0.0816], ["Ga", 0.1004, 0.6057, 0.7206], ["O", 0.5637, 0.5103, 0.9208], ["O", 0.7614, 0.4779, 0.0952], ["O", 0.7686, 0.2265, 0.519], ["O", 0.8203, 0.6247, 0.247], ["Al", 0.4017, 0.6653, 0.2464], ["O", 0.1489, 0.2638, 0.9698], ["O", 0.5867, 0.625, 0.7001], ["O", 0.5091, 0.1571, 0.759], ["O", 0.45, 0.7332, 0.8807], ["O", 0.2252, 0.6984, 0.6956], ["O", 0.3063, 0.6969, 0.131], ["Ga", 0.859, 0.8679, 0.5489], ["O", 0.9096, 0.4667, 0.4136], ["O", 0.7352, 0.1587, 0.2649], ["O", 0.2243, 0.4908, 0.5221], ["Ga", 0.727, 0.97, 0.7433], ["Al", 0.7695, 0.1738, 0.9306], ["O", 0.8469, 0.7308, 0.4709], ["O", 0.4843, 0.5455, 0.2269], ["Al", 0.5919, 0.5831, 0.5521], ["O", 0.8315, 0.8522, 0.7043], ["O", 0.1413, 0.0433, 0.9498], ["O", 0.1642, 0.2561, 0.2974], ["O", 0.4001, 0.85, 0.6826], ["Ga", 0.2871, 0.4414, 0.6503], ["Ga", 0.7844, 0.3837, 0.4961], ["Al", 0.2613, 0.371, 0.2885], ["O", 0.8997, 0.1924, 0.0071], ["Ga", 0.0105, 0.2347, 0.2646], ["Al", 0.467, 0.0697, 0.3643], ["Ga", 0.4338, 0.6885, 0.7034], ["Ga", 0.9474, 0.6035, 0.4796], ["O", 0.62, 0.9465, 0.8602], ["O", 0.0867, 0.6006, 0.0927], ["O", 0.7062, 0.4048, 0.3419], ["Ga", 0.2405, 0.8509, 0.6579], ["Ga", 0.5725, 0.4926, 0.3425], ["O", 0.4618, 0.6819, 0.5441], ["O", 0.6413, 0.966, 0.6173], ["Ga", 0.3195, 0.7142, 0.9636], ["O", 0.6341, 0.7229, 0.0837], ["O", 0.2411, 0.8764, 0.4951], ["O", 0.5118, 0.898, 0.0637], ["O", 0.2947, 0.5577, 0.9629], ["O", 0.7918, 0.5387, 0.8251], ["Al", 0.9822, 0.0568, 0.4951], ["Ga", 0.0947, 0.9052, 0.8873], ["O", 0.3922, 0.3397, 0.3447], ["O", 0.9431, 0.1621, 0.3849], ["O", 0.702, 0.7384, 0.8695], ["Ga", 0.7462, 0.7223, 0.3491], ["O", 0.147, 0.9459, 0.7394], ["O", 0.5263, 0.1695, 0.4522], ["Ga", 0.8682, 0.7707, 0.8556], ["Ga", 0.194, 0.8248, 0.1425], ["Ga", 0.7689, 0.6454, 0.0981], ["O", 0.3232, 0.1675, 0.1091], ["O", 0.065, 0.1157, 0.1719], ["O", 0.7184, 0.8567, 0.2739], ["O", 0.086, 0.6684, 0.4386], ["O", 0.9266, 0.3536, 0.19], ["O", 0.0949, 0.8366, 0.2553]]}, "run_times": ["r²SCAN and HSE06 on the channel's crystal in our DFT code (4 atoms): 11 s on 16 vCPUs (Intel Xeon).", "melt, quench and vibrations of the glass with PET-MAD, 6 runs (125 atoms): 2,249 to 2,821 s each on 4 vCPUs (AMD EPYC).", "r²SCAN relaxation of the glass in our DFT code, 6 runs (125 atoms): 115 to 425 s each on 16 vCPUs (AMD EPYC, Intel Xeon).", "levels of the glass in our DFT code, once with HSE06 and twice with dielectric-dependent PBE0, 6 runs (125 atoms): 427 to 849 s each on 16 vCPUs (AMD EPYC, Intel Xeon).", "melt and quench of the insulator on the channel with PET-MAD, 10 runs (302 atoms): 1,309 to 2,416 s each on 16 vCPUs (AMD EPYC, Intel Xeon).", "r²SCAN relaxation of the stack in our DFT code, 10 runs (392 atoms): 257 to 1,077 s each on 16 vCPUs (AMD EPYC, Intel Xeon)."]}